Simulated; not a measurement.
{"formula": "YbPdAuSi2", "space_group": "I-4m2", "property": "Bader charges", "method": {"name": "r²SCAN, with Bader's analysis of the density", "program": "our DFT code", "known_error": "In our tests on over 100 crystals, our DFT code's and VASP's mean charges of an element differed by 0.01 e in the median, and by about 0.3 e at most, in perchlorates, where our DFT code's match a calculation with all the electrons."}, "notes": ["A Bader charge is not an oxidation state: in a salt it's usually smaller, and in an alloy it also counts how the atoms share the space.", "Our own script averages the atoms' charges, and gives any maximum of the density on a bond between two like atoms of a non-metal or metalloid to those atoms.", "Electrons between the atoms, as in an electride, count as an atom's unless the density has a maximum there.", "The values leave out spin–orbit coupling.", "The remaining notes are on the crystal's structure and ground state.", "r²SCAN binds trivalent Yb too weakly, by about 0.6 eV for each Yb atom beyond its usual error, and divalent YbCl₂ by 0.4, in our tests against measurement. It also puts Yb's filled 4f levels too high, which narrows the gap of a compound of divalent Yb or closes it."], "caution": "The crystal's structure or ground state is in some doubt; see the notes after the results.", "structure": {"cell": {"a": 4.205, "c": 9.985}, "sites": [["Yb", "2a", 0, 0, 0], ["Pd", "2c", 0, 0.5, 0.25], ["Au", "2d", 0, 0.5, 0.75], ["Si", "4e", 0, 0, 0.3849]], "relaxed_in": "r²SCAN", "starting_structure": "a calculated one from the Open Quantum Materials Database"}, "values": {"mean_charges_e": {"Yb": 1.51, "Pd": -0.69, "Au": -1.05, "Si": 0.11}, "mean_basin_volumes_Å3": {"Yb": 15.7, "Pd": 19.0, "Au": 22.0, "Si": 15.7}}, "ground_state": {"method": "r²SCAN", "program": "our DFT code", "energy_above_hull_meV_per_atom": 0, "magnetic_order": "none"}, "notes_on_the_results": {"notes": ["The remaining notes are on the crystal's structure and ground state.", "Spin–orbit coupling takes the ground state's density of states at the Fermi level from 0.60 to 1.11 per eV per atom. So large a change may come from a sharp peak, and is then unreliable."]}, "run_times": {"this_property": ["Our DFT code, r²SCAN single point with Bader charges (5 atoms, 1,152 k-points): 51 s on 4 vCPUs (Intel Xeon)."]}}